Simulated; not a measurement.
{"formula": "WFe2Ir", "space_group": "I-4m2", "property": "relaxed structure and formation energy", "method": {"name": "r²SCAN", "program": "dft", "known_error": "On magnetic metals in our tests, it missed measured formation enthalpies by 0.08 eV per atom and volumes by 2% on average. Its competing phases and elements may have used any of our builds. Put on one zero, their energies agreed within 0.13 meV per atom in nine of ten, but about one magnetic run in fifty ended in another state."}, "notes": ["A learned potential took the relaxation's first steps, and DFT finished it. No distortion of lower symmetry was looked for, except any that an order of spins or orbitals brings, so the crystal may be unstable against one.", "The values with spin–orbit coupling rest on a further run, with no atom moved and the spins started along c. All the others leave it out.", "The hull is built from a list of measured and predicted phases of these elements, in the same method. Most of those were relaxed by a learned potential and then loosely by DFT, which in a few left the potential's cell as it was.", "In our tests the cohesive energies of 22 transition metals missed by 0.4 eV per atom on average, and a compound carries its elements' errors in proportion.", "The states at the Fermi level are averaged over about 0.1 eV.", "A label such as Fe1 counts that element's sites, in the structure's order.", "The formation energy is relative to bcc W, ferromagnetic bcc Fe and fcc Ir.", "Our list of phases has no other structure of this formula, so none was compared.", "r²SCAN puts the magnetic metals Cr, Fe and Co too low in energy beside many of their compounds, so one that has been made can seem unstable, most of all where that element is among its competing phases. In our tests, the formation energies of CoSb, Co₂P, Zr₂Co, HfCo₂, FeGe, FeSi and Cr₃Si lay about 0.1 to 0.2 eV per atom above measured ones, but those of Pt's alloys with Cr or Fe (CrPt₃, FePt, FePt₃ and Fe₃Pt) lay about as far below.", "r²SCAN can give a metal moments that are too large, or that the real one lacks, and can choose the wrong order."], "values": {"formation_energy_eV_per_atom": -0.011, "energy_above_hull_meV_per_atom": 152, "cohesive_energy_eV_per_atom": 6.12, "band_gap_eV": 0.0, "states_at_fermi_level_per_eV_per_atom": 0.72, "unenhanced_sommerfeld_coefficient_mJ_per_K2_per_mol_of_atoms": 1.69, "density_g_per_cm3": 15.17, "volume_Å3_per_atom": 13.35, "magnetic_order": "ferromagnetic", "kind_of_order_is_decided_in_this_method": true, "net_moment_μB_per_formula_unit": 4.35, "formation_energy_with_spin_orbit_eV_per_atom": -0.01, "band_gap_with_spin_orbit_eV": 0.0, "states_at_fermi_level_with_spin_orbit_per_eV_per_atom": 0.74, "dimensions_of_bonding": 3, "is_polar": false, "nearest_neighbours_Å": {"Fe–Ir": 2.63, "W–Fe": 2.63}, "neighbours": {"W": "8 Fe (4 at 2.63 and 4 at 2.68 Å) and 4 Ir at 2.68 Å [cuboctahedron]", "Fe1": "4 W at 2.63 Å, 4 Fe at 2.68 Å and 4 Ir at 2.68 Å [cuboctahedron]", "Fe2": "4 Ir at 2.63 Å, 4 W at 2.68 Å and 4 Fe at 2.68 Å [cuboctahedron]", "Ir": "8 Fe (4 at 2.63 and 4 at 2.68 Å) and 4 W at 2.68 Å [cuboctahedron]"}, "shortest_distances_of_other_pairs_Å": {"W–W": 3.72, "Ir–Ir": 3.72}, "lowest_mixture_of_other_formulas": [{"formula": "Fe13Ir3", "space_group": "P4/mmm", "share_of_atoms": 0.615, "formation_energy_eV_per_atom": -0.133, "structure_is_by_analogy": true}, {"formula": "WIr", "space_group": "Pmma", "share_of_atoms": 0.269, "formation_energy_eV_per_atom": -0.301, "structure_is_from": "the Materials Project"}, {"formula": "W", "share_of_atoms": 0.115}], "energy_above_that_mixture_meV_per_atom": 152}, "structure": {"cell": {"a": 3.724, "c": 7.701}, "sites": [["W", "2a", 0, 0, 0], ["Fe", "2b", 0, 0, 0.5], ["Fe", "2c", 0, 0.5, 0.25], ["Ir", "2d", 0, 0.5, 0.75]], "relaxed_in": "r²SCAN", "before_relaxation": {"source": "a calculated one from the Alexandria database", "space_group": "I-4m2", "cell": {"a": 3.743, "c": 7.6}, "sites": [["W", "2a", 0, 0, 0], ["Fe", "2b", 0, 0, 0.5], ["Fe", "2c", 0, 0.5, 0.25], ["Ir", "2d", 0, 0.5, 0.75]]}}, "run_times": {"relaxation_and_ground_state": ["The learned potential PET-OMat, first guess at the structure, which DFT may not use (4 atoms): 8 s on 4 vCPUs (Intel Xeon).", "r²SCAN single point, 2 runs (4 atoms, spin-polarised): 17 s (200 k-points) and 28 s (600 k-points, light settings) on 4 vCPUs (Intel Xeon).", "r²SCAN relaxation (4 atoms, 800 k-points, spin-polarised, 5 steps): 39 s on 4 vCPUs (Intel Xeon).", "r²SCAN relaxation, 7 runs (spin-polarised): from 27 s (8 atoms, 360 k-points, 4 steps) to 75 s (8 atoms, 1,944 k-points, 8 steps) on 16 vCPUs (Intel Xeon), summing to 5.2 min.", "r²SCAN single point, 10 runs: from 9 s (4 atoms, 600 k-points, light settings) to 46 s (8 atoms, 300 k-points, spin-polarised, light settings) on 4 vCPUs (Intel Xeon), summing to 4.5 min.", "r²SCAN single point, 4 runs (spin-polarised): from 32 s (16 atoms, 150 k-points, light settings) to 42 s (8 atoms, 1,944 k-points) on 16 vCPUs (Intel Xeon), summing to 2.3 min.", "r²SCAN single point with band energies (4 atoms, 3,888 k-points, bands at 336 k-points, spin-polarised): 27 s on 16 vCPUs (Intel Xeon).", "r²SCAN single point with density of states (4 atoms, 3,456 k-points, spin-polarised): 25 s on 16 vCPUs (Intel Xeon).", "r²SCAN+SOC single point with density of states (4 atoms, 3,456 k-points): 49 s on 16 vCPUs (Intel Xeon).", "Together these used 2.9 vCPU-hours."]}}